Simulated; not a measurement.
{"formula": "Ba3CaLa2Cu6O13", "space_group": "Cm", "property": "effective masses", "method": {"name": "r²SCAN without spin–orbit coupling or phonons, as the bare bands' conductivity masses, averaged over each edge's carriers at 300 K", "program": "The DFT code and BoltzTraP2 26.3.1", "known_error": "We have no test on magnets, whose masses depend strongly on the functional."}, "notes": ["A carrier's mass is the harmonic mean over directions.", "The distance to the next band is the least at one k-point, among the states within 0.1 eV of the edge.", "The moments are held in their order, which a real crystal may have lost at 300 K. Another order, even of nearly the same energy, can halve or double a heavy mass.", "Values are capped at 50 mₑ. A heavier mass is only rough, and the interpolation's noise can make it far too light.", "Coordinates of k are in the reciprocal axes of the conventional cell.", "The remaining notes are on the crystal's structure and ground state.", "r²SCAN binds monovalent Cu in oxides too weakly against divalent Cu and the metal, by about 0.1 eV for each Cu atom in our test against measurement. So it makes Cu₂O unstable against CuO and Cu, though the real one is stable.", "r²SCAN can choose the wrong magnetic order, or give one to a crystal that really has none."], "caution": "Some of these results are doubtful; see the notes after them.", "structure": {"cell": {"a": 7.712, "b": 7.813, "c": 11.83, "beta": 90.33}, "sites": [["Ba", "2a", 0, 0, 0], ["Ba", "2a", -0.0035, 0, 0.3831], ["Ba", "2a", 0.4949, 0, 0.0024], ["Ca", "2a", 0.4964, 0, 0.7007], ["La", "2a", 0.4976, 0, 0.4069], ["La", "2a", 0.9951, 0, 0.6931], ["Cu", "4b", 0.2428, 0.2506, 0.5516], ["Cu", "4b", 0.2475, 0.2312, 0.2015], ["Cu", "4b", 0.2472, 0.2504, 0.8336], ["O", "2a", 0.2476, 0, 0.825], ["O", "2a", 0.249, 0, 0.5519], ["O", "2a", 0.3005, 0, 0.2335], ["O", "2a", 0.7377, 0, 0.5631], ["O", "2a", 0.7473, 0, 0.8266], ["O", "4b", 0.212, 0.2907, 0.3488], ["O", "4b", 0.2519, 0.2575, 0.0508], ["O", "4b", 0.4923, 0.2446, 0.5554], ["O", "4b", 0.4972, 0.2502, 0.8237]], "relaxed_in": "r²SCAN", "starting_structure": "a calculated one from the Materials Project"}, "values": {"electron_mass_mₑ": 1.2, "electron_masses_by_direction_mₑ": {"along a": 0.86, "along b": 0.97, "along c": 4.6}, "electron_density_of_states_mass_mₑ": 1.3, "effective_density_of_conduction_states_at_300_K_per_cm3": 3.7e+19, "conduction_bottom_at": "zone-boundary point k = (0, 1, 0.5)", "distance_to_the_next_conduction_band_of_its_spin_eV": 0.08, "hole_mass_mₑ": 0.55, "hole_masses_by_direction_mₑ": {"along b": 0.36, "along a": 0.38, "along c": "over 50"}, "hole_density_of_states_mass_mₑ": 1.6, "effective_density_of_valence_states_at_300_K_per_cm3": 5.3e+19, "valence_top_at": "zone-boundary point k = (0.5, 0.5, −0.5)", "distance_to_the_next_valence_band_of_its_spin_eV": 0.11}, "ground_state": {"method": "r²SCAN", "program": "dft", "energy_above_hull_meV_per_atom": 22, "magnetic_order": "antiferromagnetic"}, "notes_on_the_results": {"notes": ["Holes, whose edge lies at the zone-boundary point k = (0.5, 0.5, −0.5): 0.36 mₑ along b, 0.38 along a and 5100 along c, with a harmonic mean of 0.55. Their density-of-states mass, with all bands and valleys, is 1.65 mₑ. At the edge's own wavevector, the next band of its spin lies 0.12 eV lower. Among the states within 0.1 eV of the edge, that vertical distance falls to about 0.11 eV.", "HSE06 puts the conduction bottom at zone-boundary point k = (0.5, 0.5, 0), so the electrons' masses may differ from these.", "HSE06 puts the valence top at zone-boundary point k = (0.5, 0.5, 0), so the holes' masses may differ from these.", "The gap of these bands, 0.29 eV, is well under HSE06's, 2.20, but HSE06 can overstate the gaps of such compounds, so either may be the nearer.", "The remaining notes are on the crystal's structure and ground state.", "Learned potentials relaxed some other structures of this formula and put them higher, and DFT didn't calculate them, so one may still be lower.", "Without a U, the gap in r²SCAN of a compound with moments on an open d shell can be several times too narrow."]}, "run_times": {"this_property": ["r²SCAN single point with band energies, 6 runs (25 atoms, 100 k-points, spin-polarised): from 66 s (bands at 1 k-point) to 4.2 min (bands at 320 k-points) on 16 vCPUs (AMD EPYC), summing to 18 min.", "BoltzTraP2, band interpolation and Boltzmann transport (25 atoms, 10 bands, 599 irreducible k-points): 9 s on 4 vCPUs (Intel Xeon).", "Together these used 4.7 vCPU-hours."]}}